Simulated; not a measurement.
{"what": "The least recoil energy that knocks Si(OH) off a surface, as in sputtering and in the ion step of plasma atomic layer etching", "surface": "Si₀.₅Ge₀.₅(100)-(2×1), with one H on each dimer atom, then modified (added O: 16 in the cell, or 13.1 per nm²)", "kick": "It's given to the group Si(OH), led by its Si, along the outward normal. All its atoms get the same velocity, whereas a real collision usually hits one. Of a recoil of the Si alone, only 62% would be the motion of the group as a whole, so its threshold could be quite different.", "series": "Other records change the material, its ending, the modifier, its coverage, the kicked atoms or the angle.", "method": "Born–Oppenheimer molecular dynamics in plane-wave PAW DFT, with r²SCAN in VASP, a cutoff of 400 eV and no dipole correction. It has a shifted 2×2 mesh, Gaussian smearing of 0.08 eV, whose free energy it follows, and the PAW files Ge, H, O and Si.", "search": "The kicked atoms are given one common velocity, and the rest start still, at 0 K. Velocity Verlet moves them on VASP's forces, with no thermostat and a time step that keeps each move under about 0.1 Å. As bonds stretch, the electrons are solved again from spin-polarised starts, and a lower state is taken. A trial near the threshold then goes back to about where that state became the lower. The energy that it still gains is added to the outward motion of the kicked atoms and their ligands. A trial ends once the leading atom has turned back, or has come clear, with whatever it carries, by 2.5 Å more than the covalent radii's sum and at least 4 Å, or by 0.8 Å less once it's over the whole slab and pulled by under 0.2 eV/Å. One that does neither in 1.6 ps or 700 steps, or that nears the slab's next image, counts as not leaving. One that is clear counts as leaving if it has energy to spare. That is its kinetic energy along the normal, less the binding that remains and the numerical drift of the total energy, of which a hot molecule, or one with atoms that weren't kicked, is charged only its rise's share. The binding comes from the slab and the fragment calculated apart, each neutral and as it stands. Kicks are tried until one that takes it off and one that doesn't lie within 6%. That assumes that a stronger kick never does less, which can fail where the atom runs into others or can take them with it. Where that seemed likely, a weaker kick was tried too.", "limits": "This is one site and one direction, and counts only the first flight. What leaves is taken to be neutral, and the electrons stay in their lowest state that was found. Their total spin is free to change, which a real flight may be too quick for, and would then cost more. There are no vibrations, which would spread the threshold, and no spin–orbit coupling, which would lower it for a heavy open-shell atom. It isn't the ion energy at which sputtering begins, since an ion passes on only part of its energy, and that has to be turned outwards.", "check_against_measurements": "Three thresholds in r²SCAN were checked against electron-beam damage. A threshold's largest part is the energy to free an atom, which was checked by 24 elements' cohesive energies, without zero-point or spin–orbit terms. In r²SCAN those are a mean of 0.36 eV (6%) off, and the differences between elements 0.51 eV (25%), of which 94% have the right sign. The three thresholds meet the marks that were set beforehand, and those differences miss theirs, of 20%. Neither check has a surface of this sort, so it's unchecked.", "slab": "Ge₂₈H₂₄O₁₆Si₂₈, over 122 Å². The slab was cut from the bulk crystal, with 7 atomic layers and an H-capped back. The lowest 2 layers and their H are held. Of the surface before its modification: The alloy is one random arrangement, with each layer half Ge and every dimer Si–Ge, whereas Ge gathers at a real face. The modified layer is the lowest, in r²SCAN+rVV10 in our DFT code, of those that learned potentials proposed after 17,257 trial structures. A plasma leaves a layer that is less ordered, and often thicker. Its lattice is r²SCAN+rVV10's, from our DFT code. Its free atoms were relaxed in r²SCAN in VASP, to a largest force of 0.04 eV/Å.", "threshold_in_r²SCAN": {"eV": 17.9, "between_eV": [17.41, 18.37], "found": "as the middle of those two kicks, to within 2.7%", "the_Si_leaves_just_above_it_as": "SiO(OH)"}, "the_kicked_atoms": {"about": "In r²SCAN, before the kick. Bonds are judged by distance, up to 1.25 times the covalent radii's sum, but none is counted between a compound's cations, and only one for an H on a non-metal. Bader's charges scatter by about 0.1 e between like atoms, and divide a bond between the host's own atoms unreliably.", "kicked_mass_Da": 45.1, "depth_of_the_Si_under_the_highest_atom_Å": 3.36, "bonds_to_the_rest_Å": {"Si–O": [1.62, 1.64, 1.65]}, "bonds_within_the_group_Å": {"Si–O": [1.62], "O–H": [0.96]}, "Bader_charges_e": {"the_kicked_Si": 3.22, "the_whole_group": 2.43, "mean_of_the_atoms_that_hold_it": {"O": -1.56}}, "the_slab's_gap_on_these_k_points_eV": 1.45}, "frozen_removal_energy": {"about": "The energy to take the kicked atoms far away with every atom frozen, theirs and the slab's, as single points on the r²SCAN structure. The slab and the free atoms are each neutral, and each the lowest that a few starting spins led to. The other methods start from r²SCAN's electronic states, and only rVV10 has long-range dispersion. Nothing relaxes, so it's more than a desorption energy.", "eV": {"r²SCAN": 14.15, "r²SCAN+rVV10": 14.33, "PBEsol": 13.69, "RPBE": 12.35, "HSE06": 14.5}, "the_methods": "agree that it costs energy", "spread_eV": 2.15, "spread_%_of_r²SCAN's": 15.2, "moments_in_r²SCAN_μB": {"free Si(OH)": 1, "the slab that is left": 2.0}, "note": "A level of the slab's is partly filled, by the smearing or at only some k-points, so its moment isn't an isolated vacancy's."}, "trials_in_r²SCAN": [{"kick_eV": 17.41, "outcome": "the Si turned back", "after_fs": 142, "steps_calculated": 105, "highest_rise_of_the_group's_centre_Å": 3.06, "gained_by_changes_of_spin_state_eV": 0.04, "drift_of_the_total_energy_%_of_the_kick": 1.4}, {"kick_eV": 18.37, "outcome": "SiO(OH) leaves", "after_fs": 214, "steps_calculated": 153, "highest_rise_of_the_group's_centre_Å": 5.35, "kinetic_energy_along_the_normal_eV": 0.76, "binding_that_remains_eV": 0.14, "spare_eV": 0.54, "gained_by_changes_of_spin_state_eV": 0.01, "drift_of_the_total_energy_%_of_the_kick": 1.1}, {"kick_eV": 20.11, "outcome": "SiO(OH) leaves", "after_fs": 122, "steps_calculated": 95, "highest_rise_of_the_group's_centre_Å": 4.95, "kinetic_energy_along_the_normal_eV": 3.22, "binding_that_remains_eV": 0.15, "spare_eV": 2.95, "gained_by_changes_of_spin_state_eV": 0.03, "drift_of_the_total_energy_%_of_the_kick": 1.1}], "the_slowest_flight_that_left": {"about": "In r²SCAN, after the kick of 18.37 eV. The rise, the kinetic energy and the pull are along the normal, for the centre of mass of the kicked atoms with any ligands that hung on them, less any that have broken away. Their moment is that within the PAW spheres, which hold only part of it.", "columns": ["fs", "rise_Å", "kinetic_energy_eV", "the_cell's_potential_energy_eV", "pull_back_eV_per_Å", "moment_μB"], "rows": [[6.07, 0.52, 15.65, 2.65, 8.99, 0.0], [13.49, 1.07, 9.85, 7.31, 10.97, 0.0], [22.38, 1.57, 5.32, 10.12, 7.49, 0.33], [34.27, 2.04, 2.6, 11.36, 2.65, 0.49], [50.56, 2.53, 1.58, 11.88, 4.14, 0.48], [75.3, 3.0, 0.92, 13.09, -2.39, 0.37], [98.38, 3.5, 1.16, 13.57, -0.17, 0.45], [122.38, 4.03, 0.76, 13.59, 2.18, 0.28], [149.38, 4.52, 0.56, 13.44, 2.7, 0.27], [182.38, 5.0, 0.46, 13.51, 2.04, 0.08]], "hardest_pull_eV_per_Å": 11.19, "at_a_rise_of_Å": 0.92, "as_SiO(OH)_comes_clear": {"angle_from_the_normal_deg": 50, "kinetic_energy_of_its_sideways_motion_eV": 1.11, "kinetic_energy_of_its_rotation_and_vibration_eV": 1.21, "kinetic_energy_of_the_slab_eV": 2.66, "largest_move_of_an_atom_of_the_slab_Å": 1.03}}, "tests_of_the_method": {"The frozen removal energy in r²SCAN on a Γ-centred 3×3 mesh": {"eV": 14.19, "difference_eV": 0.04, "difference_%": 0.3}}, "structure": {"about": "In Å, with atoms counted from 0.", "cell": [[11.067, 0.0, 0.0], [0.0, 11.067, 0.0], [0.0, 0.0, 27.6]], "symbols": ["Si", "Si", "Ge", "Si", "Ge", "Si", "Ge", "Ge", "Ge", "Si", "Ge", "Si", "Si", "Si", "Ge", "Ge", "H", "H", "H", "H", "H", "H", "H", "H", "H", "H", "H", "H", "H", "H", "H", "H", "Si", "Ge", "Ge", "Si", "Ge", "Si", "Si", "Ge", "Si", "Ge", "Si", "Ge", "Si", "Ge", "Ge", "Si", "Ge", "Si", "Si", "Ge", "Si", "Ge", "Ge", "Si", "Si", "Ge", "Ge", "Ge", "Si", "Si", "Si", "Ge", "Si", "H", "O", "H", "O", "O", "O", "H", "H", "O", "O", "O", "O", "O", "O", "Ge", "Si", "Si", "Ge", "Si", "Ge", "Ge", "H", "H", "O", "H", "O", "O", "H", "O", "O", "O"], "positions": [[8.3, 5.533, 2.959], [0.0, 8.3, 2.959], [8.3, 0.0, 2.959], [0.0, 2.767, 2.959], [2.767, 5.533, 2.959], [5.533, 8.3, 2.959], [2.767, 0.0, 2.959], [5.533, 2.767, 2.959], [9.683, 4.15, 4.343], [1.383, 6.917, 4.343], [9.683, 9.683, 4.343], [1.383, 1.383, 4.343], [4.15, 4.15, 4.343], [6.917, 6.917, 4.343], [4.15, 9.683, 4.343], [6.917, 1.383, 4.343], [7.483, 4.721, 2.046], [9.133, 6.326, 2.044], [0.831, 9.102, 2.049], [10.237, 7.505, 2.044], [7.467, 10.225, 2.018], [9.121, 0.841, 2.006], [10.257, 1.954, 2.036], [0.807, 3.582, 2.037], [3.584, 6.371, 2.0], [1.93, 4.685, 2.029], [6.342, 9.119, 2.042], [4.724, 7.488, 2.036], [1.928, 10.234, 2.017], [3.598, 0.842, 2.015], [6.372, 3.599, 2.017], [4.704, 1.916, 2.021], [0.06, 5.529, 5.738], [2.706, 8.32, 5.686], [11.059, 0.012, 5.729], [2.757, 2.778, 5.714], [5.542, 5.517, 5.712], [8.272, 8.295, 5.677], [5.531, 11.091, 5.768], [8.356, 2.725, 5.816], [1.512, 4.222, 7.129], [4.161, 7.015, 7.066], [1.333, 9.655, 7.071], [4.112, 1.41, 7.186], [6.921, 4.135, 7.089], [9.627, 6.892, 7.042], [6.953, 9.691, 7.13], [9.69, 1.259, 7.217], [2.809, 5.668, 8.537], [5.664, 8.201, 8.455], [2.857, 10.785, 8.404], [5.516, 2.946, 8.62], [8.281, 5.456, 8.407], [10.909, 8.389, 8.455], [8.233, 11.135, 8.662], [0.425, 3.134, 8.913], [4.179, 9.376, 9.734], [6.811, 1.525, 10.069], [9.658, 4.222, 9.899], [1.092, 6.891, 9.854], [9.612, 9.71, 9.988], [2.127, 1.453, 10.792], [5.043, 0.74, 11.45], [8.346, 2.834, 11.364], [0.738, 10.399, 12.264], [9.27, 1.938, 12.212], [5.359, 0.707, 13.036], [5.416, -0.195, 13.409], [3.701, 1.659, 11.156], [1.33, 11.921, 12.066], [0.064, 10.263, 13.733], [-0.65, 10.858, 13.977], [0.211, 5.276, 12.503], [-0.211, 1.771, 8.271], [1.91, 9.286, 12.224], [4.808, -0.781, 10.947], [1.463, 2.809, 10.171], [1.955, 0.365, 9.616], [8.412, 8.924, 10.773], [4.68, 4.93, 9.999], [7.967, 7.544, 11.505], [5.918, 7.624, 13.827], [6.647, 6.496, 9.787], [10.583, 5.821, 11.311], [2.719, 8.074, 11.106], [3.78, 5.984, 12.095], [2.793, 5.134, 12.926], [7.578, 3.763, 12.326], [9.358, 6.772, 11.865], [4.2, 9.048, 14.201], [5.077, 9.034, 13.801], [6.373, 7.364, 15.363], [6.598, 6.467, 15.625], [7.202, 7.905, 12.877], [5.084, 6.35, 13.298], [-0.401, 10.24, 11.101]], "held_atoms": [0, 1, 2, 3, 4, 5, 6, 7, 8, 9, 10, 11, 12, 13, 14, 15, 16, 17, 18, 19, 20, 21, 22, 23, 24, 25, 26, 27, 28, 29, 30, 31], "kicked_atoms": [64, 70, 71], "direction_of_the_kick": [0, 0, 1], "moves_of_over_0.2_Å_by_the_end_of_the_trial_at_18.37_eV": {"Ge 43": [-0.14, -0.02, 0.2], "Ge 46": [-0.19, 0.04, -0.06], "Ge 48": [-0.14, 0.12, 0.21], "Si 50": [-0.04, -0.18, 0.25], "Ge 53": [-0.17, 0.18, 0.19], "Ge 54": [-0.3, 0.13, -0.11], "Si 56": [0.11, -0.12, 0.15], "Ge 59": [-0.26, 0.22, 0.37], "Si 60": [-0.32, 0.34, 0.15], "Si 61": [0.1, 0.15, 0.09], "Ge 63": [0.01, -0.05, 0.24], "Si 64": [3.15, 0.34, 6.27], "H 65": [-0.08, 0.01, 0.35], "O 66": [0.19, 0.14, 0.14], "H 67": [-0.25, 0.37, 0.35], "O 68": [0.27, 0.03, -0.04], "O 69": [0.12, 0.72, 0.18], "O 70": [3.99, 1.6, 3.84], "H 71": [4.04, 1.7, 3.55], "H 72": [-0.24, 0.09, 0.23], "O 74": [2.21, -0.21, 6.07], "O 75": [0.05, -0.16, 0.24], "O 76": [0.3, 0.14, -0.31], "O 77": [0.11, -0.16, 0.3], "O 78": [-0.16, 0.04, 0.12], "Si 80": [-0.21, 0.06, 0.11], "Si 81": [-0.16, -0.16, 0.2], "Si 83": [-0.27, 0.04, 0.23], "Ge 84": [0.33, -0.58, -0.06], "Ge 85": [0.13, -0.52, 0.24], "H 86": [0.06, -0.46, 0.19], "O 88": [-0.34, -0.08, 0.28], "H 89": [0.12, -0.33, 0.9], "O 90": [-0.38, -0.34, 0.41], "H 92": [0.23, -0.03, 0.07], "O 93": [-0.44, 0.07, -0.05], "O 94": [0.02, -0.32, 0.31], "O 95": [-0.59, 0.84, -0.11]}}, "run_times": ["r²SCAN relaxation in VASP (96 atoms): 1,753 s on 32 vCPUs (AMD EPYC).", "single point in VASP (r²SCAN), 6 runs (92 to 96 atoms): 96 to 1,317 s each on 32 vCPUs (AMD EPYC, Intel Xeon).", "single points of a free atom or molecule in VASP, in several spin states (r²SCAN), 3 runs (3 to 4 atoms): 31 to 63 s each on 16 vCPUs (AMD EPYC).", "a leg of a r²SCAN trajectory in VASP, 20 runs (96 atoms): 2,362 to 5,211 s each on 32 vCPUs (AMD EPYC, Intel Xeon).", "single points in VASP (r²SCAN, r²SCAN+rVV10, PBEsol, RPBE), 2 runs (93 to 96 atoms): 158 to 893 s each on 32 vCPUs (AMD EPYC, Intel Xeon).", "single points of a free atom or molecule in VASP, in several spin states (r²SCAN, r²SCAN+rVV10, PBEsol, RPBE) (3 atoms): 68 s on 16 vCPUs (Intel Xeon).", "r²SCAN single point in VASP, with Bader's charges by critic2 (96 atoms): 160 s on 32 vCPUs (Intel Xeon).", "single points in VASP (r²SCAN, HSE06), 2 runs (93 to 96 atoms): 2,006 to 3,127 s each on 32 vCPUs (AMD EPYC).", "single points of a free atom or molecule in VASP, in several spin states (r²SCAN, HSE06) (3 atoms): 53 s on 16 vCPUs (Intel Xeon)."]}